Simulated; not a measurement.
{"material": "Fm-3m Co₂FeAl(100) on Fm-3m Cu(100)", "family": "joints between two conductors", "design": {"substrate": "Cu", "film": "Co2FeAl", "fit": 1}, "method": "One abrupt interface between two stoichiometric slabs in vacuum, at 0 K, with the film strained to the substrate. Indices are on the axes of each space group's standard setting. Each crystal was relaxed beforehand in r²SCAN+rVV10 in VASP. The learned potential PET-MAD ranked its faces and endings, and with D3 chose the arrangement, and but for magnetic metals and some other magnets set the film's thinning and inner displacements and each slab's far face, which DFT holds as they are. r²SCAN+rVV10 in our DFT code (PAW, 480 eV, dipole correction) relaxed up to 6 Å on each side of the interface, and the same atoms of each slab alone, for up to three pairs of endings. The values are those of the pair with the highest work of separation less the cost of its two cuts, which is the potential's less what the bare slabs gain in DFT.", "check_against_measurements": {"summary": "The works were compared with published values for 30 pairs. The 6 pairs of solid elements, whose values rest on estimated surface energies, were 0.27 J/m² off (root mean square), but the 24 of a metal on a carbide, nitride or boride, mostly measured as liquid drops and then raised by 28% (the median by which the solid metals' calculated surface energies exceed their liquids' measured surface tensions), were 1.3 J/m² too high on average, and their differences hardly beat predicting none (1.15 against 1.26 J/m²). The work functions of 41 faces, nearly all of elements, were 0.31 eV off, and 0.11 eV too low on average. Works between other compounds, and the distance, are unchecked. About a fifth of the library was added after this comparison: most of its magnets, ordered alloys and semimetals, every crystal of over 24 atoms, and those with Pr, Nd or a noble gas.", "properties": {"work of separation": {"bar": "missed, with an error in a change of 1.18 J/m², against a bar of 0.45 and 1.44 for predicting no change", "least_change_taken_as_resolved": "1.45 J/m²"}, "contact potential": {"bar": "missed, with an error in a change of 0.41 eV, against a bar of 0.30 and 0.82 for predicting no change", "least_change_taken_as_resolved": "0.45 eV"}}}, "warnings": ["Nothing tests how far the two crystals would react in time, or whether this interface could be grown. Other faces, endings or oxygen contents can give very different values."], "substrate": {"formula": "Cu", "space_group": "Fm-3m", "lattice_lengths_A": [3.569, 3.569, 3.569], "face": "(100)", "cells_in_the_ending": 1, "outer_planes_before_relaxing": "Cu, Cu at 1.8 Å", "bare_work_function_eV": 4.6}, "film": {"formula": "Co2FeAl", "space_group": "Fm-3m", "lattice_lengths_A": [5.644, 5.644, 5.644], "face": "(100)", "cells_in_the_ending": 1, "outer_planes_before_relaxing": "Co₂, FeAl at 1.4 Å, Co₂ at 2.8 Å", "on_the_relaxed_bare_face": "each element's outermost atom lies at a depth of 0.0 Å for Co, 1.5 Å for Al and 1.6 Å for Fe", "note": "The lattice lengths are the unstrained crystal's, and the bare levels the strained film's.", "bare_work_function_eV": 4.22}, "fit": "2 cells of Co₂FeAl(100) on 5 of Cu(100), with [010] along [01-3], in 31.9 Å² and 75 atoms; the film is strained by +0.0% and +0.0% in the plane and +0.0% along its normal", "values": {"work_of_separation_J_per_m2": 3.24, "shortest_distance_across_A": 2.32, "contact_potential_eV": -0.38}, "standard_errors": {}, "definitions": {"work_of_separation_J_per_m2": "The energy to part the interface into two relaxed slabs, with the film still strained.", "shortest_distance_across_A": "The shortest distance between an atom of the substrate and one of the film.", "contact_potential_eV": "The film's work function less the substrate's, on the bare faces that join."}, "search": ["the learned potential PET-MAD, with D3's dispersion, relaxed 32 placings of 2 pairs of endings, and has a work of separation of 3.64 J/m² for this one", "Co₂FeAl ends, before relaxing and in one cell of its face, in Co₂, FeAl at 1.4 Å, Co₂ at 2.8 Å", "the potential has no spin, and was given Ni in place of Co and Cr in place of Fe", "in the search, ferromagnetic Co₂FeAl kept its bulk's structure throughout"], "other_endings": ["in the same DFT with Co₂FeAl ending in FeAl, Co₂ at 1.4 Å, FeAl at 2.8 Å, which ranks 0.34 J/m² behind: contact potential −0.60 eV and work of separation 2.87 J/m², with a bare work function of 4.01 eV for Co₂FeAl and Fe–Cu nearest across (its joined cell's furthest atom, of Cu, moved 0.24 Å)"], "bonding": "shortest distance across 2.32 Å (Co–Cu, the film's atom first); contacts within 1.17 times their covalent radii and 0.7 Å of both atoms' shortest: Co–Cu 40.8 per nm² at 2.32–2.97 Å", "structure": {"cell_A": [[2.524, 5.048, 0.0], [-5.048, 2.524, 0.0], [0.0, 0.0, 38.4]], "symbols": "Cu Cu Cu Cu Cu Cu Cu Cu Cu Cu Cu Cu Cu Cu Cu Cu Cu Cu Cu Cu Cu Cu Cu Cu Cu Cu Cu Cu Cu Cu Cu Cu Cu Cu Cu Fe Al Co Co Fe Al Co Co Fe Al Co Co Fe Al Co Co Fe Al Co Co Fe Al Co Co Fe Al Co Co Fe Al Co Co Fe Al Co Co Fe Al Co Co", "substrate_atoms": 35, "positions_from_the_learned_potential_A": [[-2.52, 2.52, 6.6], [-1.26, 3.78, 8.32], [-2.52, 2.52, 10.09], [-1.26, 3.79, 11.85], [-2.51, 2.53, 13.6], [-1.23, 3.82, 15.35], [-2.42, 2.63, 17.09], [-2.52, 5.05, 6.6], [-1.26, 6.31, 8.32], [-2.52, 5.05, 10.09], [-1.26, 6.31, 11.85], [-2.53, 5.06, 13.61], [-1.22, 6.31, 15.37], [-2.61, 5.1, 16.99], [-2.52, 7.57, 6.6], [-3.79, 3.78, 8.32], [-5.05, 2.52, 10.09], [-3.79, 3.79, 11.85], [-2.52, 7.56, 13.6], [-3.79, 3.76, 15.33], [-2.44, 7.5, 17.12], [0.0, 2.52, 6.6], [1.26, 3.78, 8.32], [0.0, 2.52, 10.09], [1.26, 3.79, 11.85], [-0.0, 2.52, 13.61], [1.22, 3.83, 15.36], [-0.03, 2.43, 17.04], [0.0, 5.05, 6.6], [-1.26, 1.26, 8.32], [0.0, 5.05, 10.09], [-1.26, 1.26, 11.85], [-0.0, 5.05, 13.58], [-1.28, 1.22, 15.37], [-0.07, 5.09, 17.4], [-0.16, 5.16, 31.8], [-2.68, 6.42, 31.8], [-3.31, 2.0, 30.39], [-2.05, 4.53, 30.39], [-2.68, 6.42, 28.98], [-0.16, 5.16, 28.98], [-2.05, 4.53, 27.57], [-3.31, 2.0, 27.57], [-0.16, 5.16, 26.16], [-2.68, 6.42, 26.16], [-3.31, 2.0, 24.75], [-2.05, 4.53, 24.75], [-2.68, 6.42, 23.34], [-0.16, 5.16, 23.34], [-2.05, 4.53, 21.92], [-3.31, 2.0, 21.92], [-0.16, 5.16, 20.51], [-2.68, 6.42, 20.51], [-3.31, 2.0, 19.1], [-2.05, 4.53, 19.1], [-3.94, 3.9, 31.8], [-1.42, 2.64, 31.8], [0.47, 3.27, 30.39], [-0.79, 0.74, 30.39], [-1.42, 2.64, 28.98], [-3.94, 3.9, 28.98], [-0.79, 0.74, 27.57], [0.47, 3.27, 27.57], [-3.94, 3.9, 26.16], [-1.42, 2.64, 26.16], [0.47, 3.27, 24.75], [-0.79, 0.74, 24.75], [-1.42, 2.64, 23.34], [-3.94, 3.9, 23.34], [-0.79, 0.74, 21.92], [0.47, 3.27, 21.92], [-3.94, 3.9, 20.51], [-1.42, 2.64, 20.51], [0.47, 3.27, 19.1], [-0.79, 0.74, 19.1]], "relaxed_positions_A": [[-2.52, 2.52, 6.6], [-1.26, 3.78, 8.32], [-2.52, 2.52, 10.09], [-1.26, 3.79, 11.85], [-2.52, 2.52, 13.64], [-1.24, 3.84, 15.41], [-2.44, 2.59, 17.1], [-2.52, 5.05, 6.6], [-1.26, 6.31, 8.32], [-2.52, 5.05, 10.09], [-1.26, 6.31, 11.85], [-2.53, 5.05, 13.64], [-1.25, 6.3, 15.43], [-2.63, 5.11, 17.16], [-2.52, 7.57, 6.6], [-3.79, 3.78, 8.32], [-5.05, 2.52, 10.09], [-3.79, 3.79, 11.85], [-2.52, 7.57, 13.63], [-3.79, 3.77, 15.39], [-2.43, 7.51, 17.27], [0.0, 2.52, 6.6], [1.26, 3.78, 8.32], [0.0, 2.52, 10.09], [1.26, 3.79, 11.85], [-0.01, 2.53, 13.65], [1.24, 3.82, 15.42], [-0.03, 2.45, 17.09], [0.0, 5.05, 6.6], [-1.26, 1.26, 8.32], [0.0, 5.05, 10.09], [-1.26, 1.26, 11.85], [-0.0, 5.05, 13.61], [-1.28, 1.21, 15.41], [-0.07, 5.06, 17.41], [-0.14, 5.15, 31.92], [-2.66, 6.41, 31.92], [-3.29, 1.99, 30.5], [-2.03, 4.52, 30.5], [-2.66, 6.41, 29.09], [-0.14, 5.15, 29.09], [-2.03, 4.52, 27.68], [-3.29, 1.99, 27.68], [-0.14, 5.15, 26.27], [-2.66, 6.41, 26.27], [-3.29, 1.99, 24.86], [-2.03, 4.52, 24.86], [-2.66, 6.41, 23.46], [-0.14, 5.15, 23.45], [-2.04, 4.54, 22.01], [-3.34, 1.98, 22.03], [-0.13, 5.15, 20.62], [-2.66, 6.42, 20.5], [-3.21, 1.99, 19.21], [-1.88, 4.12, 19.12], [-3.92, 3.89, 31.92], [-1.4, 2.62, 31.92], [0.49, 3.25, 30.5], [-0.77, 0.73, 30.5], [-1.4, 2.62, 29.09], [-3.92, 3.89, 29.09], [-0.77, 0.73, 27.68], [0.49, 3.25, 27.68], [-3.92, 3.89, 26.27], [-1.4, 2.62, 26.27], [0.49, 3.25, 24.86], [-0.77, 0.73, 24.86], [-1.4, 2.63, 23.47], [-3.92, 3.89, 23.46], [-0.75, 0.7, 22.02], [0.54, 3.27, 22.03], [-3.93, 3.89, 20.58], [-1.39, 2.61, 20.82], [0.4, 3.3, 19.21], [-0.93, 1.1, 19.06]], "largest_force_eV_per_A": 0.078}, "run_times": ["structure search with the learned potential PET-MAD and D3 (75 atoms): 118 s on 16 vCPUs (AMD EPYC).", "r²SCAN+rVV10 relaxation of a slab in our DFT code, 5 runs (35 to 75 atoms): 57 to 2,014 s each on 16 vCPUs (AMD EPYC).", "r²SCAN+rVV10 single point of a slab in our DFT code, 5 runs (35 to 75 atoms): 43 to 610 s each on 16 vCPUs (AMD EPYC, Intel Xeon)."]}